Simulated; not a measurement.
{"formula": "Nb5VMo6", "space_group": "Immm", "property": "relaxed structure and formation energy", "method": {"name": "r²SCAN", "program": "dft", "known_error": "On alloys and other crystals with few anions or none in our tests, it missed measured formation enthalpies by 0.05 eV per atom and volumes by 1.5% on average. Its competing phases and elements may have used any of our builds. Put on one zero, their energies agreed within 0.13 meV per atom in nine of ten, but about one magnetic run in fifty ended in another state."}, "notes": ["A learned potential took the relaxation's first steps, and DFT finished it. No distortion of lower symmetry was looked for, except any that an order of spins or orbitals brings, so the crystal may be unstable against one.", "The hull is built from a list of measured and predicted phases of these elements, in the same method. Most of those were relaxed by a learned potential and then loosely by DFT, which in a few left the potential's cell as it was.", "In our tests the cohesive energies of 22 transition metals missed by 0.4 eV per atom on average, and a compound carries its elements' errors in proportion.", "The states at the Fermi level are averaged over about 0.1 eV.", "A label such as Nb1 counts that element's sites, in the structure's order.", "The formation energy is relative to bcc Nb, bcc V and bcc Mo.", "Our list of phases has no other structure of this formula, so none was compared."], "values": {"formation_energy_eV_per_atom": -0.111, "energy_above_hull_meV_per_atom": 19, "cohesive_energy_eV_per_atom": 6.0, "band_gap_eV": 0.0, "states_at_fermi_level_per_eV_per_atom": 0.57, "unenhanced_sommerfeld_coefficient_mJ_per_K2_per_mol_of_atoms": 1.35, "density_g_per_cm3": 9.27, "volume_Å3_per_atom": 16.3, "magnetic_order": "none", "dimensions_of_bonding": 3, "is_polar": false, "nearest_neighbours_Å": {"Nb–Mo": 2.73, "V–Mo": 2.74}, "neighbours": {"Nb1": "8 Mo (4 at 2.75 and 4 at 2.78 Å), 4 Nb at 3.19 Å and 2 V at 3.19 Å", "Nb2": "8 Mo (2 at 2.73, 4 at 2.76 and 2 at 2.82 Å), 2 V at 3.18 Å and 4 Nb (2 at 3.19 and 2 at 3.21 Å)", "Nb3": "8 Mo at 2.78 Å and 6 Nb (4 at 3.19 and 2 at 3.21 Å)", "V": "8 Mo (4 at 2.74 and 4 at 2.75 Å) and 6 Nb (4 at 3.18 and 2 at 3.19 Å)", "Mo1": "6 Nb (2 at 2.73 and 4 at 2.78 Å), 2 V at 2.75 Å and 6 Mo (1 at 3.14, 4 at 3.17 and 1 at 3.25 Å)", "Mo2": "1 V at 2.74 Å, 7 Nb at 2.75 to 2.82 Å and 6 Mo (3 at 3.17, 1 at 3.22 and 2 at 3.23 Å)"}, "lowest_mixture_of_other_formulas": [{"formula": "NbMo", "space_group": "Pm-3m", "share_of_atoms": 0.833, "formation_energy_eV_per_atom": -0.13, "structure_is_from": "OQMD"}, {"formula": "VMo", "space_group": "Pm-3m", "share_of_atoms": 0.167, "formation_energy_eV_per_atom": -0.13, "structure_is_from": "OQMD"}], "energy_above_that_mixture_meV_per_atom": 19}, "structure": {"cell": {"a": 4.518, "b": 6.389, "c": 13.548}, "sites": [["Nb", "2a", 0, 0, 0], ["Nb", "4i", 0, 0, 0.3352], ["Nb", "4j", 0.5, 0, 0.1666], ["V", "2d", 0.5, 0, 0.5], ["Mo", "4h", 0, 0.2455, 0.5], ["Mo", "8l", 0, 0.2523, 0.1647]], "relaxed_in": "r²SCAN", "before_relaxation": {"source": "a calculated one from the Alexandria database", "space_group": "Immm", "cell": {"a": 4.554, "b": 6.434, "c": 13.575}, "sites": [["Nb", "2a", 0, 0, 0], ["Nb", "4i", 0, 0, 0.3349], ["Nb", "4j", 0.5, 0, 0.1666], ["V", "2d", 0.5, 0, 0.5], ["Mo", "4h", 0, 0.2454, 0.5], ["Mo", "8l", 0, 0.2524, 0.1645]]}}, "notes_on_the_results": {"notes": ["The relaxed crystal is itself among the listed phases, one from Alexandria.", "No lower state came from starting with parallel spins."]}, "run_times": {"relaxation_and_ground_state": ["The learned potential PET-OMat, first guess at the structure, which DFT may not use (12 atoms): 7 s on 4 vCPUs (AMD EPYC).", "r²SCAN single point, 4 runs (12 atoms): from 9 s (160 k-points, light settings) to 19 s (160 k-points, spin-polarised, light settings) on 4 vCPUs, summing to 57 s.", "r²SCAN single point (12 atoms, 480 k-points): 9 s on 16 vCPUs (AMD EPYC).", "r²SCAN relaxation, 2 runs (12 atoms, 4 steps): 9 s (192 k-points) and 16 s (480 k-points) on 16 vCPUs (AMD EPYC).", "r²SCAN single point with band energies (12 atoms, 240 k-points, bands at 220 k-points): 18 s on 16 vCPUs (AMD EPYC).", "Together these used 18 vCPU-minutes."]}}